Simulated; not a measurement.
{"formula": "Zn3P2", "space_group": "P4_2/nmc", "property": "a structure, formation energy and energy above competing phases from up to four learned potentials", "method": {"name": "a look by learned potentials, starting from the crystal as relaxed in r²SCAN", "program": "UPET 0.3.1; MACE 0.3.16; ASE 3.30", "run_in": "the learned potential PET-MAD", "as_run": ["Learned potentials relaxed the crystal again, with its symmetry kept, so the structure and all values here come from their relaxations and not from DFT's. They give no moments and no gap. This is PET-MAD's structure."], "in_general": "Up to four learned potentials, and not DFT, relax the crystal, its elements and its likeliest competing phases: PET-MAD 1.6 and PET-OMATPES, which learned r²SCAN, and PET-OMat and MACE-MPA-0, which learned PBE. The first that suits it gives the values. None has dispersion or tells magnetic orders apart. For nine in ten dense, nonmagnetic crystals, volume was within 1% of r²SCAN's, and energy above competing phases within 25 meV per atom. ASE relaxes each structure, and our own scripts compare their energies. A gas is taken as a solid, with a fixed correction to r²SCAN's gas in the potentials that learned that functional."}, "notes": ["potential | learned from | space group | volume (Å³ per atom) | formation energy (eV per atom) | height above the lowest mixture (meV per atom) | height above the formula's lowest other listed structure (meV per atom)", "Fixed settings of the potentials' relaxations of a crystal and its competing phases, unless a run says otherwise: BFGS moves the atoms and the cell together, in steps of up to 0.15 Å, until the forces are under 0.003 eV/Å or ten energies in a row lie within 0.04 meV per atom. It stops after 300 steps, or fewer in a cell of over 20 atoms, and has then settled only if its energy moved by under 2 meV per atom in the last fifth of those steps."], "values": {"volume_in_a_learned_potential_at_its_own_relaxed_structure_in_Å³_per_atom": 18.22, "formation_energy_in_a_learned_potential_at_its_own_relaxed_structures_in_eV_per_atom": -0.293, "energy_above_competing_phases_in_a_learned_potential_at_its_own_relaxed_structures_in_meV_per_atom": -84}, "structure": {"origin_choice": 2, "cell": {"a": 8.03, "c": 11.336}, "sites": [["Zn", "8g", 0.25, 0.0335, 0.1354], ["Zn", "8g", 0.25, 0.5029, 0.3972], ["Zn", "8g", 0.25, 0.5336, 0.8568], ["P", "4c", 0.75, 0.25, 0.0029], ["P", "4d", 0.25, 0.25, 0.4957], ["P", "8f", 0.0038, 0.9962, 0.25]], "relaxed_in": "r²SCAN", "starting_structure": "a measured one from the Crystallography Open Database"}, "notes_on_the_results": {"notes": ["Learned potentials relaxed the crystal again, with its symmetry kept, so the structure and all values here come from their relaxations and not from DFT's. They give no moments and no gap. This is PET-MAD's structure.", "Relaxed Zn₃P₂: space group P4_2/nmc, 40 atoms in the primitive cell, 18.22 Å³ per atom, 4.70 g/cm³", "{\"group\": \"P4_2/nmc\", \"origin\": 2, \"cell\": {\"a\": 8.024, \"c\": 11.317}, \"sites\": [[\"Zn\", \"8g\", 0.25, 0.0326, 0.1335], [\"Zn\", \"8g\", 0.25, 0.5038, 0.3953], [\"Zn\", \"8g\", 0.25, 0.5316, 0.8571], [\"P\", \"4c\", 0.75, 0.25, 0.0032], [\"P\", \"4d\", 0.25, 0.25, 0.494], [\"P\", \"8f\", 0.0045, 0.9955, 0.25]]}", "Neighbours: Zn1 has 4 P (1 at 2.35, 2 at 2.39 and 1 at 2.75 Å) and 3 Zn (1 at 2.98 and 2 at 3.03 Å) [ZnP₄ tetrahedron, uneven bonds, angles 102 to 118°]. Zn2 has 4 P (2 at 2.32 and 2 at 2.57 Å) and 5 Zn (1 at 2.98, 2 at 3.03 and 2 at 3.07 Å) [ZnP₄ tetrahedron, uneven bonds, angles 100 to 120°]. Zn3 has 4 P (1 at 2.36, 2 at 2.39 and 1 at 2.74 Å) [ZnP₄ tetrahedron, uneven bonds, angles 101 to 117°]. P1 has 6 Zn (2 at 2.32, 2 at 2.36 and 2 at 2.75 Å). P2 has 6 Zn (2 at 2.32, 2 at 2.35 and 2 at 2.74 Å). P3 has 6 Zn (4 at 2.39 and 2 at 2.57 Å).", "PET-MAD | r²SCAN | P4_2/nmc | 18.22 | −0.293 | −84 | −24", "PET-OMATPES | r²SCAN | P4_2/nmc | 18.28 | −0.277 | −81 | −25", "PET-OMat | PBE | P4_2/nmc | 18.84 | −0.200 | −47 | −22", "MACE-MPA-0 | PBE | P4_2/nmc | 18.96 | −0.201 | −42 | −26", "Each potential's energies are on its own scale. It relaxed the elements too, and the listed phases that were likeliest to compete: 5 compounds of other formulas and one other structure of this formula. In PET-MAD the energy above these competing phases is −84 meV per atom, which is the height above the mixture.", "In PET-MAD and PET-OMATPES, the lowest mixture is 80% ZnP (structure by analogy, space group Pbca) and 20% elemental Zn (space group P6_3/mmc), by atoms. In PET-OMat and MACE-MPA-0, it is 60% ZnP₂ (from the Materials Project, space group P2_1/c) and 40% elemental Zn (space group P6_3/mmc), by atoms. In each potential, the formula's lowest other listed structure is Zn₃P₂ (from the Materials Project, space group Ia-3).", "Relaxing the crystal took 12 steps in PET-MAD, 13 steps in PET-OMATPES (from PET-MAD's result), 17 steps in PET-OMat and 16 steps in MACE-MPA-0."]}, "run_times": {"this_calculation": ["The learned potentials MACE-MPA-0, PET-MAD, PET-OMat and PET-OMATPES, relaxation in each, 11 runs: from 22 s (4 atoms) to 54 s (40 atoms) on 4 vCPUs, summing to 7.4 min."]}}